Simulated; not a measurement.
{"formula": "K2Te", "space_group": "Fm-3m", "property": "the gap in a hybrid made for molecules, with unscreened exchange at long range", "method": {"name": "a long-range corrected hybrid, starting from the crystal as relaxed in r²SCAN+rVV10", "program": "dft", "settings": {"hybrid": "CAM-B3LYP"}, "run_in": "CAM-B3LYP", "as_run": ["The DFT code calculated the crystal as relaxed in r²SCAN+rVV10, with no atom moved, in CAM-B3LYP, which has 19% exact exchange at short range and 65% at long range, with parameters fitted to molecules."], "in_general": "CAM-B3LYP (Yanai et al., 2004) and LC-ωPBE (Vydrov and Scuseria, 2006) lack a crystal's screening. Spin–orbit coupling and zero-point motion are left out. Allowing for those, in our tests CAM-B3LYP's gaps were 1 to 3 eV too wide in semiconductors and main-group oxides, and LC-ωPBE's 4 to 5, reaching 5 and 7 with partly filled d shells. CAM-B3LYP was within about 1 eV in alkali halides and alkaline-earth fluorides. The DFT code gives the levels and the moments. Our own scripts find the band edges, taking levels between the k-mesh's points from a like hybrid of shorter range.", "caveats": ["Spin–orbit coupling, which is left out, may narrow this gap. In our tests on 257 tellurides, pooled over methods from PBE and r²SCAN to hybrids and G₀W₀, it took 0.2 eV off the gap in the median, and up to 0.6."]}, "notes": ["The DFT code calculated the crystal as relaxed in r²SCAN+rVV10, with no atom moved, in CAM-B3LYP, which has 19% exact exchange at short range and 65% at long range, with parameters fitted to molecules."], "values": {"band_gap_by_CAM-B3LYP_in_eV": 5.49}, "structure": {"cell": {"a": 8.12}, "sites": [["K", "8c", 0.25, 0.25, 0.25], ["Te", "4a", 0, 0, 0]], "relaxed_in": "r²SCAN+rVV10", "starting_structure": "a measured one from the Crystallography Open Database"}, "notes_on_the_results": {"notes": ["Band gap (CAM-B3LYP): 5.49 eV, indirect, from L to Γ. The least direct gap is 5.54 eV, at Γ. Spin–orbit coupling, which is left out, may narrow this gap. In our tests on 257 tellurides, pooled over methods from PBE and r²SCAN to hybrids and G₀W₀, it took 0.2 eV off the gap in the median, and up to 0.6. r²SCAN+rVV10's own gap is 2.54 eV, and its least direct gap is 2.60 eV."]}, "run_times": {"this_calculation": ["CAM-B3LYP single point (3 atoms, 4×4×4 k-mesh): 5 s on 16 vCPUs (AMD EPYC).", "The DFT code, double-range-separated hybrid single point with band energies (3 atoms, 4×4×4 k-mesh, bands at 1 k-point): 6 s on 16 vCPUs (AMD EPYC).", "Together these used 2.9 vCPU-minutes."]}}